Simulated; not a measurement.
{"formula": "Cs2KAlCl6", "space_group": "Fm-3m", "property": "relaxed structure and formation energy", "method": {"name": "r²SCAN+rVV10", "program": "dft"}, "notes": ["A learned potential took the relaxation's first steps, and DFT finished it. No distortion of lower symmetry was looked for, except any that an order of spins or orbitals brings, so the crystal may be unstable against one.", "The hull is built from a list of measured and predicted phases of these elements, in the same method. Most of those were relaxed by a learned potential and then loosely by DFT, which in a few left the potential's cell as it was.", "The formation energy is relative to bcc Cs, bcc K, fcc Al and Cl₂ molecules.", "Our list of phases has no other structure of this formula, so none was compared.", "The relaxed crystal is itself among the listed phases, one from the Materials Project.", "The gap of a halide in r²SCAN+rVV10 is typically 25 to 35% too narrow, by our tests."], "structure": {"cell": {"a": 10.535}, "sites": [["Cs", "8c", 0.25, 0.25, 0.25], ["K", "4a", 0, 0, 0], ["Al", "4b", 0.5, 0.5, 0.5], ["Cl", "24e", 0.2789, 0, 0]], "relaxed_in": "r²SCAN+rVV10", "before_relaxation": {"source": "a calculated one from the Open Quantum Materials Database", "space_group": "Fm-3m", "cell": {"a": 10.672}, "sites": [["Cs", "8c", 0.25, 0.25, 0.25], ["K", "4a", 0, 0, 0], ["Al", "4b", 0.5, 0.5, 0.5], ["Cl", "24e", 0.2802, 0, 0]]}}, "values": {"formation_energy_eV_per_atom": -2.215, "energy_above_hull_meV_per_atom": 0, "cohesive_energy_eV_per_atom": 3.62, "band_gap_eV": 5.52, "gap_is_direct": true, "least_direct_gap_eV": 5.52, "density_g_per_cm3": 3.09, "volume_Å3_per_atom": 29.23, "magnetic_order": "none", "dimensions_of_bonding": 3, "is_polar": false, "nearest_neighbours_Å": {"Al–Cl": 2.33, "K–Cl": 2.94, "Cs–Cl": 3.74}, "neighbours": {"Cs": "12 Cl at 3.74 Å [CsCl₁₂ cuboctahedron]", "K": "6 Cl at 2.94 Å [KCl₆ octahedron]", "Al": "6 Cl at 2.33 Å [AlCl₆ octahedron]", "Cl": "1 Al at 2.33 Å, 1 K at 2.94 Å and 4 Cs at 3.74 Å"}, "lowest_mixture_of_other_formulas": [{"formula": "CsAlCl4", "space_group": "Pnma", "share_of_atoms": 0.6, "formation_energy_eV_per_atom": -2.144, "structure_is_from": "the Materials Project"}, {"formula": "CsCl", "space_group": "Pm-3m", "share_of_atoms": 0.2, "formation_energy_eV_per_atom": -2.341, "structure_is_from": "the Materials Project"}, {"formula": "KCl", "space_group": "Fm-3m", "share_of_atoms": 0.2, "formation_energy_eV_per_atom": -2.288, "structure_is_from": "the Materials Project"}], "energy_above_that_mixture_meV_per_atom": -3}, "notes_on_the_results": {"notes": ["No moments survive from a start with parallel spins.", "The band gap is direct, at Γ."], "on_the_method": {"known_error": "On compounds with a large volume per atom in our tests, it missed measured formation enthalpies by 0.06 eV per atom and volumes by 1.7% on average. Its competing phases and elements may have used any of our builds. Put on one zero, their energies agreed within 0.13 meV per atom in nine of ten, but about one magnetic run in fifty ended in another state."}}, "run_times": {"relaxation_and_ground_state": ["The learned potential PET-MAD, first guess at the structure, which DFT may not use (10 atoms): 12 s on 4 vCPUs (AMD EPYC).", "r²SCAN+rVV10 single point, 2 runs (10 atoms): 6 s (5×5×5 k-mesh) and 7 s (3×3×3 k-mesh, spin-polarised) on 4 vCPUs (AMD EPYC).", "r²SCAN+rVV10 relaxation (10 atoms, 3×3×3 k-mesh, 5 steps): 9 s on 4 vCPUs (AMD EPYC).", "r²SCAN+rVV10 single point with band energies, 2 runs (10 atoms, 3×3×3 k-mesh): 4 s (bands at 20 k-points) and 6 s (bands at 2 k-points) on 4 vCPUs (AMD EPYC).", "Together these used 2.9 vCPU-minutes."]}}